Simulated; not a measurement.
{"formula": "HfWCr4", "space_group": "F-43m", "property": "Bader charges", "method": {"name": "r²SCAN, with Bader's analysis of the density", "program": "our DFT code", "known_error": "In our tests on over 100 crystals, our DFT code's and VASP's mean charges of an element differed by 0.01 e in the median, and by about 0.3 e at most, in perchlorates, where our DFT code's match a calculation with all the electrons."}, "notes": ["A Bader charge is not an oxidation state: in a salt it's usually smaller, and in an alloy it also counts how the atoms share the space.", "Our own script averages the atoms' charges, and gives any maximum of the density on a bond between two like atoms of a non-metal or metalloid to those atoms.", "Electrons between the atoms, as in an electride, count as an atom's unless the density has a maximum there.", "The values leave out spin–orbit coupling.", "The remaining notes are on the crystal's structure and ground state.", "r²SCAN puts the magnetic metals Cr, Fe and Co too low in energy beside many of their compounds, so one that has been made can seem unstable, most of all where that element is among its competing phases."], "structure": {"cell": {"a": 6.903}, "sites": [["Hf", "4a", 0, 0, 0], ["W", "4c", 0.25, 0.25, 0.25], ["Cr", "16e", 0.6244, 0.6244, 0.6244]], "relaxed_in": "r²SCAN", "starting_structure": "a calculated one from the Alexandria database"}, "values": {"mean_charges_e": {"Hf": 1.44, "W": -0.49, "Cr": -0.24}, "mean_basin_volumes_Å3": {"Hf": 12.8, "W": 19.2, "Cr": 12.6}}, "ground_state": {"method": "r²SCAN", "program": "our DFT code", "energy_above_hull_meV_per_atom": 213, "magnetic_order": "none"}, "run_times": {"this_property": ["Our DFT code, r²SCAN single point with Bader charges (6 atoms, 10×10×10 k-mesh): 20 s on 4 vCPUs (AMD EPYC)."]}}